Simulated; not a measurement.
{"formula": "Ca4ZnGa", "space_group": "P4/mmm", "property": "optical response and colour of a metal", "method": {"name": "r²SCAN", "program": "dft", "known_error": "In our tests on 21 metals, its reflectance near 633 nm missed the measured one by 4 percentage points in the median, but by 19 to 28 in copper, TiN and AuAl₂, and in an earlier test by 38 in VN."}, "notes": ["The spectrum is that of independent particles, without local fields or spin–orbit coupling. The free electrons' damping isn't calculated, but taken as 0.1 eV. The transitions between bands are smeared by 0.1 eV, and their lifetimes, which would smooth peaks and dips, are left out.", "A reflectance is a flat surface's at normal incidence, and the colour is that of its mirror reflection in daylight. They and ε are means over polarisations. The film is free-standing and has that mean ε, and the sunlight is AM1.5G. The sphere is far smaller than the wavelength, and a value for a range is a mean over photon energy.", "These are the figures of the magnetic order that is given, and can change much with that order. The plasma energy and colour can be far off if the moments are false.", "The lowest plasmon is taken as the first energy at which ε₁ rises through zero with an ε₂ under 2, or under 5 if that zero is sharp. The strongest peak of energy loss can lie far higher. Over 8 eV ε₁ often grazes zero, so the plasmon can be many eV wide, and another zero could have counted. Its energy hasn't been tested against measurement."], "caution": "The crystal's structure or ground state is in some doubt; see the notes after the results.", "values": {"unscreened_plasma_energy_of_free_electrons_eV": 4.0, "least_unscreened_plasma_energy_over_polarisations_eV": 3.81, "polarisation_of_plasmon_and_onset": "none, as they are those of the mean ε", "lowest_plasmon_eV": 10.52, "interband_onset_eV": null, "reflectance_percent": {"450 nm": 52, "550 nm": 71, "633 nm": 71, "650 nm": 72}, "permittivity_at_633_nm": {"ε1": -9.6, "ε2": 7.4}, "interband_ε2": {"0.5 eV": 82, "0.75 eV": 34, "1 eV": 28, "1.25 eV": 20, "1.5 eV": 13, "2 eV": 7.0, "3 eV": 3.0, "5 eV": 3.6}, "plasmonic_quality_−ε1/ε2_at_633_nm": 1.3, "colour_CIELAB": {"L*": 87, "a*": -4, "b*": 16, "C*": 16}, "sunlight_absorbed_by_an_opaque_piece_percent": 31, "daylight_through_a_10_nm_film_percent": 53, "width_of_hyperbolic_range_eV": 0.0, "absorption_of_a_small_sphere_in_water_um2_per_um3": {"400 to 700 nm": 51, "700 to 1350 nm": 5.2}, "mean_interband_ε2_from_800_to_2500_nm": 31}, "structure": {"cell": {"a": 3.683, "c": 13.361}, "sites": [["Ca", "2g", 0, 0, 0.367], ["Ca", "2h", 0.5, 0.5, 0.1331], ["Zn", "1a", 0, 0, 0], ["Ga", "1d", 0.5, 0.5, 0.5]], "relaxed_in": "r²SCAN", "starting_structure": "a calculated one from the Alexandria database"}, "ground_state": {"method": "r²SCAN", "program": "dft", "energy_above_hull_meV_per_atom": 33, "magnetic_order": "ferromagnetic", "kind_of_order_is_decided_in_this_method": false}, "notes_on_the_results": {"notes": ["The free electrons' plasma energy is 4.00 eV (4.1 across c and 3.8 along c). With the transitions between bands, the lowest plasmon lies at 10.52 eV, where the mean ε₁ rises through zero and ε₂, with the free electrons' part, is 0.28.", "Up to 8 eV, the mean ε₂ of the transitions between bands has a local peak of 4.6 at 3.5 eV. It is already over 1 at 0.3 eV, the lowest energy that is looked at, so no onset is given. A clear window, in which it stays under 1 just above the plasmon, is looked for only where the plasmon lies under 5 eV.", "At 633 nm, depending on the polarisation, it reflects 70% across c and 74% along c, a contrast of 4 points.", "Between 0.5 and 5 eV, a small sphere of it in water absorbs with its most prominent peak at 2.91 eV, where its cross-section for each volume is 83 μm² per μm³ and ε is −2.8 + 3.2i for the polarisation that absorbs most. By 5 eV that cross-section has risen further, to 113. The sphere's plasmon needs ε₁ near −3.5 and a small ε₂.", "From 4.56 eV to 4.98 eV, ε₁ is negative for one polarisation and positive for another, and that is the widest of several such stretches. But to count as hyperbolic it has to be larger in size than ε₂ in both, and no such range is 0.05 eV wide. Within that stretch it comes nearest at 4.84 eV, where ε is −1.8 + 3.9i across c and 0.08 + 3.9i along c.", "The remaining notes are on the crystal's structure and ground state.", "The magnetic order is undecided, since the lowest states are too close to rank with confidence. DFT often gives a metal weak moments that the real one lacks, so this one's may not be real."]}, "run_times": {"this_property": ["r²SCAN single point with independent-particle optics (6 atoms, 484 k-points, 242-point k-mesh for the optics, 105 bands, k·p interpolation between the k-points, spin-polarised): 1.9 min on 4 vCPUs (AMD EPYC)."]}}